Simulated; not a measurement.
{"formula": "Na3BiO(OH)4·2H2O", "space_group": "P-1", "property": "Seebeck coefficient against doping and temperature", "of": {"carriers": "electrons"}, "method": {"name": "Boltzmann equation at a constant relaxation time, on HSE06's bands with spin–orbit coupling, as our own script fitted them to its levels and r²SCAN's", "program": "The DFT code and BoltzTraP2 26.3.1", "known_error": "In our only tests with gaps over 1 eV in r²SCAN, on three oxides and TiCoSb, whose gaps reach 2.2 eV, it fell short of all 14 measured coefficients, typically by a third. Our checks add no k-points between the lines that a note describes, so a value can occasionally be off by several times what they show, above all where many bands cross near an edge, as in a supercell."}, "notes": ["Each mass is that of one parabolic band with as many electrons and the same conductivity or Seebeck coefficient.", "The values without an axis are for grains of all orientations side by side. In so low a symmetry the axes are the conductivity's principal ones, which are found anew at each doping and temperature.", "While one sign of carrier conducts, the coefficient depends on how the relaxation time changes with energy, and not on its length. The second set of values has scattering in proportion to the density of states, which in doped crystals missed measurements by more, nearly always falling short, and sometimes had the wrong sign.", "The highest power factor is sought among the dopings of 10¹⁷ to 10²¹ per cm³ that give the coefficient the carriers' own sign, and leave the Fermi level within 0.5 eV of the gap.", "Doping only moves the Fermi level in the static crystal's bands, which is crude at 10²¹ per cm³. Phonon drag and polarons are left out, and whether the crystal can be so doped or so heated isn't calculated.", "The remaining notes are on the crystal's structure and ground state.", "Without spin–orbit coupling, a wide gap in r²SCAN+rVV10 of an oxide of Bi is typically within about 10% of the measured edge of absorption.", "With spin–orbit coupling a gap in r²SCAN+rVV10 is usually too narrow, so it needn't be nearer the real one than the gap without."], "structure": {"cell": {"a": 6.748, "b": 7.412, "c": 8.024, "alpha": 89.28, "beta": 92.54, "gamma": 64.21}, "sites": [["Na", "2i", 0.0502, 0.1243, 0.3705], ["Na", "2i", 0.2069, 0.3846, 0.633], ["Na", "2i", 0.3075, 0.6384, 0.3584], ["Bi", "2i", 0.4643, 0.8891, 0.6796], ["O", "2i", 0.0886, 0.1228, 0.6565], ["O", "2i", 0.1297, 0.1111, 0.084], ["O", "2i", 0.1808, 0.3794, 0.3502], ["O", "2i", 0.255, 0.701, 0.0655], ["O", "2i", 0.2569, 0.3805, 0.924], ["O", "2i", 0.3305, 0.6419, 0.6597], ["O", "2i", 0.431, 0.8774, 0.4218], ["H", "2i", 0.027, 0.8236, 0.9642], ["H", "2i", 0.0491, 0.1481, 0.7712], ["H", "2i", 0.1273, 0.4127, 0.2351], ["H", "2i", 0.1825, 0.9645, 0.0751], ["H", "2i", 0.2482, 0.496, 0.9931], ["H", "2i", 0.2218, 0.2873, 0.9894], ["H", "2i", 0.3224, 0.618, 0.7776], ["H", "2i", 0.404, 0.6838, 0.0514]], "relaxed_in": "r²SCAN+rVV10", "starting_structure": "a calculated one from the Materials Project"}, "values": {"net_doping_per_cm3": [1e+18, 1e+19, 1e+20, 1e+21], "seebeck_coefficient_microvolt_per_K": {"300 K": [-630, -432, -234, -53], "600 K": [-684, -486, -287, -87], "900 K": [-711, -513, -314, -111]}, "seebeck_coefficient_with_scattering_by_density_of_states_microvolt_per_K": {"300 K": [-608, -409, -213, -21], "600 K": [-661, -462, -264, -64], "900 K": [-694, -495, -297, -97]}, "seebeck_coefficient_by_axis_microvolt_per_K": {"best conducting": {"300 K": [-629, -431, -233, -53], "600 K": [-682, -484, -286, -87], "900 K": [-709, -510, -311, -108]}, "second": {"300 K": [-631, -433, -235, -44], "600 K": [-679, -481, -282, -74], "900 K": [-703, -504, -305, -97]}, "third": {"300 K": [-627, -429, -240, -107], "600 K": [-729, -531, -335, -148], "900 K": [-768, -569, -371, -175]}}, "conductivity_over_relaxation_time_1e18_per_ohm_m_s": {"300 K": [0.01, 0.1, 1.0, 7.5], "600 K": [0.0076, 0.076, 0.74, 5.4], "900 K": [0.0054, 0.054, 0.52, 4.0]}, "conductivity_over_relaxation_time_by_axis_1e18_per_ohm_m_s": {"best conducting": {"300 K": [0.017, 0.17, 1.7, 12], "600 K": [0.012, 0.12, 1.2, 8.7], "900 K": [0.0085, 0.085, 0.83, 6.4]}, "second": {"300 K": [0.013, 0.13, 1.3, 8.9], "600 K": [0.0092, 0.091, 0.89, 6.2], "900 K": [0.0063, 0.063, 0.61, 4.4]}, "third": {"300 K": [0.0017, 0.017, 0.16, 1.5], "600 K": [0.0015, 0.015, 0.15, 1.4], "900 K": [0.0013, 0.013, 0.13, 1.2]}}, "fermi_level_above_the_conduction_band_bottom_eV": {"300 K": [-0.13, -0.07, -0.01, 0.1], "600 K": [-0.32, -0.2, -0.08, 0.08], "900 K": [-0.52, -0.35, -0.17, 0.04]}, "conductivity_mass_in_electron_masses": {"300 K": [2.7, 2.7, 2.8, 3.7], "600 K": [3.7, 3.7, 3.8, 5.2], "900 K": [5.2, 5.2, 5.4, 7.0]}, "seebeck_mass_in_electron_masses": {"300 K": [2.9, 2.9, 2.8, 1.8], "600 K": [2.2, 2.2, 2.1, 1.5], "900 K": [1.8, 1.8, 1.8, 1.4]}, "highest_power_factor_over_relaxation_time_1e10_W_per_m_K2_s": {"300 K": 6.1, "600 K": 7.7, "900 K": 7.2}, "doping_at_that_power_factor_per_cm3": {"300 K": 2e+20, "600 K": 3e+20, "900 K": 4e+20}, "seebeck_coefficient_at_that_power_factor_microvolt_per_K": {"300 K": -176, "600 K": -191, "900 K": -197}, "gap_of_these_bands_eV": 5.06}, "ground_state": {"method": "r²SCAN+rVV10", "program": "dft", "energy_above_hull_meV_per_atom": 0, "magnetic_order": "none"}, "notes_on_the_results": {"notes": ["The bands are r²SCAN's, corrected by a fit to HSE06's own levels at 37 k-points. Near the edges the fit misses a point that is left out of it by about 1 meV, on average.", "The bands have a gap of 5.06 eV, against a gap of 4.28 eV in r²SCAN with spin–orbit coupling.", "Within 0.3 eV of their bottom, the conduction bands have minima at the zone-boundary point k = (0, 0.5, 0.5) (one valley). Here k is in the reciprocal axes of the conventional cell. Valleys with a barrier of under 15 meV between them count as one. Where two bands cross, the interpolation can make the crossing look like a valley.", "The sums count the calculated bands' states within 1.2 eV of the band edges, with BoltzTraP2's limit on the Fermi function's argument (fd._FD_XMAX) set to 60. For the second set, our script finds the mean squared velocity at each energy in bins of 0.005 meV, on up to eight randomly shifted k-meshes.", "BoltzTraP2 interpolated the bands from 507 k-points that symmetry leaves distinct, and misses further points near the edges by about 1 meV. The crystal's lattice planes lie up to 8.0 Å apart, so each k-point near a band edge was put on a line of 16 across the zone, at right angles to those planes. As a check, the sums were repeated with lines of half as many, and with a Fourier series that is smoother from one line to the next, each time with other random shifts. That changes the given tables of Seebeck coefficients and conductivities by 1% or less, with a coefficient's size taken as at least 86 μV/K and at most 500."]}, "run_times": {"this_property": ["r²SCAN single point, 2 runs (38 atoms): 7 s (36 k-points) and 20 s (120 k-points) on 16 vCPUs (AMD EPYC).", "r²SCAN single point with band energies, 3 runs (38 atoms, 36 k-points): from 8 s (bands at 15 k-points) to 18 s (bands at 132 k-points) on 16 vCPUs (AMD EPYC), summing to 37 s.", "r²SCAN+SOC single point with band energies, 5 runs (38 atoms, 36 k-points): from 15 s (bands at 7 k-points) to 58 s (bands at 78 k-points) on 16 vCPUs (AMD EPYC), summing to 2.8 min.", "Gaussian-process model of a hybrid's correction to the bands, 3 runs: 1 to 2 s each on 4 vCPUs (Intel Xeon), summing to 4 s.", "HSE06+SOC single point with band energies, 3 runs (38 atoms, 12 k-points, light settings): from 52 s to 2.3 min (both of those: bands at 9 k-points) on 32 vCPUs, summing to 4.3 min.", "r²SCAN+SOC single point with band energies, 5 runs (38 atoms, 36 k-points): from 54 s to 6.5 min (both of those: bands at 69 k-points) on 16 vCPUs (Intel Xeon), summing to 13 min.", "BoltzTraP2, band interpolation and Boltzmann transport, 3 runs (38 atoms, 10 bands): from 17 s (255 irreducible k-points) to 20 s (507 irreducible k-points) on 4 vCPUs (AMD EPYC), summing to 57 s.", "BoltzTraP2, band interpolation and search for valleys (38 atoms, 10 bands, 167 irreducible k-points): 4 s on 4 vCPUs (AMD EPYC).", "Together these used 6.9 vCPU-hours."]}}